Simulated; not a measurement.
{"molecule": "Ir(C5Me5)(cod)", "what": "The cross section and rate for the ionisation of (1,5-cyclooctadiene)(pentamethylcyclopentadienyl)iridium by electrons, with its polarisability, in the gas", "formula": "C18H27Ir", "ligands": {"C5Me5": "pentamethylcyclopentadienyl", "cod": "1,5-cyclooctadiene"}, "about": "Each species is calculated as one molecule in vacuum, in its lowest form found. Molecules are chosen to fill series, and some have never been made.", "series": ["The ions of Ir(cod)X, in the gas", "The ions of Ir(C5Me5)L (L neutral), in the gas"], "method": {"structure": "The lowest form found of the neutral, a singlet, from starts that the learned potential OrbMol-v2 proposed. It was relaxed in ωB97X-D3(BJ), in PySCF.", "cross_section": "The binary-encounter-Bethe (BEB) model of Kim and Rudd (Phys. Rev. A 50, 3954), a formula with no fitted constant, on the binding and kinetic energies of Hartree–Fock orbitals from PySCF 2.15.1. Those are in def2-TZVP. The level with the largest share (99%) of the orbital that ωB97X-D3(BJ)'s ion lacks is moved to ωB97M-V's vertical ionisation energy, as is any that lies above that, and the others keep Hartree–Fock's energies, which are often too deep. The rates depend strongly on those levels, so they're rougher than the peak. It's the total over all the ions that a collision gives, but leaves out excitation followed by autoionisation. Orbitals of like energies are listed together. Atoms beyond Ne have that basis uncontracted, and SBKJC core potentials, after Huo and Kim (Chem. Phys. Lett. 319, 576). Ionisation from those cores is left out.", "on_G₀W₀'s_levels": "The same sum, on ωB97X-D3(BJ)'s orbitals in that basis, with their binding energies from PySCF's G₀W₀ (density-fitted, by analytic continuation), and with no level moved. Each estimates a band of the photoelectron spectrum, without spin–orbit coupling, though beyond about 20 eV a real band often breaks up into satellites. Levels that DFT puts deeper than 40 eV only keep DFT's energies, and are marked so. A level's make-up is Löwdin's, in the free atoms' orbitals.", "dipole_and_polarisability": "ωB97M-V without its VV10 term, in PySCF, with all electrons in x2c-TZVPPall and diffuse functions. The polarisability is the electronic part alone, from the dipole in small static fields."}, "checks_against_measurements": ["On 1 measured peak cross section of a transition metal's compound, BEB on Hartree–Fock's levels is off by 0.30 Å² (2.0%), but that is too few to judge. BEB on G₀W₀'s levels is off by 9.7%.", "The rates, and the cross sections away from the peak, aren't checked.", "On 23 measured first photoelectron bands of transition metals' compounds (mostly closed shells), G₀W₀ is off by a mean of 0.25 eV (2.6%) and at most 0.7 eV, which passes the limit of 5% that was set beforehand. Their deeper levels aren't checked.", "On 16 measured polarisabilities (of hydrides, halides, three metallocenes and OsO4), ωB97M-V is off by a mean of 0.31 Å³ (3.6%), which passes the limit of 6% that was set beforehand, as do its trends. It had no case like this one, so this counts as unchecked."], "vertical_ionisation_energy_eV": {"ωB97M-V": 6.68, "PBE0-D3(BJ)": 6.5, "r²SCAN-D4": 6.4, "B2GP-PLYP-D3(BJ)": 6.6}, "Hartree–Fock_orbitals_[binding_eV,kinetic_eV,electrons]": [[7.0, 35.6, 2, "moved to the ionisation energy"], [8.6, 32.6, 2], [9.3, 55.4, 2], [9.6, 48.0, 2], [9.8, 49.9, 2], [10.4, 40.5, 4], [10.6, 42.9, 2], [11.9, 35.3, 4], [12.8, 30.4, 2], [13.0, 36.7, 6], [13.3, 31.9, 4], [13.5, 33.5, 2], [14.3, 29.7, 2], [14.3, 36.9, 4], [15.0, 28.7, 10], [15.4, 27.0, 6], [15.8, 25.7, 2], [16.1, 30.3, 4], [16.5, 26.2, 4], [16.9, 25.6, 2], [17.3, 30.1, 2], [18.0, 28.4, 2], [18.5, 29.5, 2], [19.2, 34.4, 4], [20.0, 34.9, 2], [21.5, 36.1, 2], [23.2, 39.9, 4], [24.0, 37.0, 2], [24.9, 37.5, 2], [26.3, 35.6, 6], [27.8, 37.6, 4], [28.6, 37.6, 4], [29.8, 34.9, 2], [32.5, 37.4, 2], [65.7, 59.9, 6], [113.1, 45.7, 2], [305.4, 435.9, 36]], "BEB_cross_section_Å²": {"8 eV": 0.429, "10 eV": 1.47, "12 eV": 3.54, "15 eV": 7.93, "20 eV": 18.3, "30 eV": 33.7, "50 eV": 46.6, "70 eV": 49.3, "100 eV": 48.0, "200 eV": 38.1, "500 eV": 22.3, "1000 eV": 13.5}, "its_peak": {"eV": 74, "Å²": 49.4}, "BEB_rate_coefficient_for_Maxwellian_electrons_m³_per_s": {"kT = 2 eV": {"value": 2.2e-15, "with_the_methods'_highest_and_lowest_ionisation_energies": [2.2e-15, 2.4e-15]}, "kT = 3 eV": {"value": 1.3e-14, "with_the_methods'_highest_and_lowest_ionisation_energies": [1.3e-14, 1.4e-14]}, "kT = 5 eV": {"value": 7.2e-14, "with_the_methods'_highest_and_lowest_ionisation_energies": [7.2e-14, 7.4e-14]}, "kT = 10 eV": {"value": 3.5e-13, "with_the_methods'_highest_and_lowest_ionisation_energies": [3.5e-13, 3.5e-13]}}, "on_G₀W₀'s_levels": {"G₀W₀_levels_[binding_eV,kinetic_eV,electrons,make-up]": [[6.7, 37.7, 2, "75% C 2p"], [7.3, 54.1, 2, "76% Ir 5d"], [7.6, 53.9, 2, "72% Ir 5d"], [8.1, 35.0, 2, "82% C 2p"], [8.4, 48.9, 2, "65% Ir 5d, 28% C 2p"], [9.3, 37.4, 2, "69% C 2p"], [9.5, 44.2, 2, "50% C 2p, 39% Ir 5d"], [9.6, 39.5, 2, "63% C 2p, 21% H 1s"], [10.8, 36.2, 4, "73% C 2p, 24% H 1s"], [11.8, 38.2, 6, "76% C 2p"], [11.9, 31.1, 4, "62% C 2p, 34% H 1s"], [12.1, 33.3, 4, "72% C 2p, 20% H 1s"], [12.9, 37.8, 4, "78% C 2p"], [13.3, 29.8, 2, "60% C 2p, 38% H 1s"], [13.8, 29.2, 10, "67% C 2p, 28% H 1s"], [14.1, 27.7, 6, "66% C 2p, 30% H 1s"], [14.5, 26.7, 2, "65% C 2p, 27% H 1s"], [14.7, 31.4, 4, "66% C 2p, 24% H 1s"], [14.9, 27.1, 4, "66% C 2p, 24% H 1s"], [15.4, 28.6, 4, "73% C 2p"], [16.0, 30.9, 2, "51% C 2p, 27% H 1s"], [16.5, 26.6, 2, "58% C 2p, 26% H 1s"], [16.9, 34.4, 4, "68% C 2p"], [17.5, 35.7, 2, "44% C 2p, 29% C 2s"], [18.8, 37.1, 2, "40% C 2p, 31% C 2s"], [20.1, 41.0, 4, "40% C 2s, 33% C 2p"], [20.7, 37.9, 2, "45% C 2s, 31% C 2p"], [21.4, 38.2, 2, "45% C 2s, 34% C 2p"], [22.8, 35.9, 4, "46% C 2s, 27% H 1s"], [23.2, 38.6, 4, "58% C 2s, 22% H 1s"], [23.7, 37.6, 2, "61% C 2s"], [24.3, 38.3, 4, "60% C 2s, 23% C 2p"], [25.2, 35.4, 2, "68% C 2s"], [27.0, 37.9, 2, "67% C 2s, 23% C 2p"], [58.8, 60.4, 6, "98% Ir 5p", "DFT's"], [102.0, 46.7, 2, "95% Ir 5s", "DFT's"], [279.5, 435.5, 36, "99% C 1s", "DFT's"]], "BEB_cross_section_Å²": {"8 eV": 0.596, "10 eV": 2.8, "12 eV": 5.8, "15 eV": 12.5, "20 eV": 25.4, "30 eV": 43.2, "50 eV": 56.7, "70 eV": 58.9, "100 eV": 56.5, "200 eV": 44.1, "500 eV": 25.5, "1000 eV": 15.4}, "its_peak": {"eV": 69, "Å²": 58.9}, "BEB_rate_coefficient_for_Maxwellian_electrons_m³_per_s": {"kT = 2 eV": 3.5e-15, "kT = 3 eV": 2e-14, "kT = 5 eV": 1e-13, "kT = 10 eV": 4.6e-13}, "agreement": "Its first level, at 6.72 eV, is within 1% of ωB97M-V's vertical ionisation energy without its spin–orbit shift. Its peak is 19% above that on Hartree–Fock's levels, and its rate at kT = 3 eV is 54% above theirs."}, "in_ωB97M-V": {"dipole_moment_D": 2.17, "mean_polarisability_Å³": 34.7}, "atoms_in_ωB97X-D3(BJ)_Å": "Ir 0.000 0.000 0.000; C -2.742 -0.705 -1.756; C -1.417 -0.001 -1.723; C -0.159 -0.537 -2.154; C 0.083 -1.892 -2.754; C 0.833 0.498 -1.959; C 2.283 0.415 -2.341; C 0.166 1.692 -1.489; C 0.817 3.024 -1.261; C -1.215 1.376 -1.329; C -2.294 2.317 -0.880; H -3.294 -0.470 -2.682; H -2.612 -1.795 -1.706; H -3.373 -0.407 -0.906; H -0.656 -2.622 -2.394; H 0.018 -1.859 -3.856; H 1.078 -2.272 -2.485; H 2.452 0.837 -3.346; H 2.633 -0.627 -2.352; H 2.915 0.971 -1.632; H 1.841 2.904 -0.878; H 0.257 3.622 -0.529; H 0.876 3.602 -2.199; H -2.747 2.834 -1.744; H -3.097 1.783 -0.354; H -1.898 3.082 -0.196; C -0.334 0.812 2.913; C 1.165 0.497 2.812; C 1.580 0.260 1.357; C 1.624 -1.061 0.775; C 1.228 -2.327 1.520; C -0.158 -2.193 2.165; C -1.028 -1.198 1.393; C -1.117 0.192 1.765; H -0.749 0.503 3.892; H -0.476 1.904 2.849; H 1.752 1.331 3.229; H 1.428 -0.381 3.423; H 2.323 0.973 0.977; H 2.404 -1.228 0.021; H 1.997 -2.609 2.265; H 1.201 -3.143 0.779; H -0.077 -1.880 3.218; H -0.658 -3.175 2.188; H -1.933 -1.634 0.952; H -2.085 0.678 1.583", "run_times": ["ωB97X-D3(BJ) relaxations of a neutral species, with its vibrations, and its single points in four functionals and with spin–orbit coupling, and its ions at that structure, its Hartree–Fock orbitals and its dipole in small fields, in PySCF (46 atoms): 5,941 s on 32 vCPUs (AMD EPYC).", "ωB97X-D3(BJ) single points of a neutral and its cation, with the neutral's Hartree–Fock orbitals and G0W0 levels, in PySCF (46 atoms): 2,628 s on 60 vCPUs (AMD EPYC)."]}